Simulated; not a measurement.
{"formula": "Mg2TiO4", "space_group": "Fd-3m", "property": "Seebeck coefficient against doping and temperature", "of": {"carriers": "holes"}, "method": {"name": "Boltzmann equation at a constant relaxation time, on r²SCAN's bands with spin–orbit coupling", "program": "The DFT code and BoltzTraP2 26.3.1", "known_error": "In our only tests with gaps over 1 eV in r²SCAN, on three oxides and TiCoSb, whose gaps reach 2.2 eV, it fell short of all 14 measured coefficients, typically by a third."}, "notes": ["BoltzTraP2 interpolated the bands from 63 k-points that symmetry leaves distinct, and misses further points near the edges by about 2 meV.", "Each mass is that of one parabolic band with as many holes and the same conductivity or Seebeck coefficient.", "While one sign of carrier conducts, the coefficient depends on how the relaxation time changes with energy, and not on its length. The second set of values has scattering in proportion to the density of states, which in doped crystals missed measurements by more, nearly always falling short, and sometimes had the wrong sign.", "Doping only moves the Fermi level in the static crystal's bands, which is crude at 10²¹ per cm³. Phonon drag and polarons are left out, and whether the crystal can be so doped or so heated isn't calculated.", "The remaining notes are on the crystal's structure and ground state.", "In a wide-gap oxide of Ti, V, Nb, Ta, Mo or W, the gap in r²SCAN is typically 0 to 15% below the measured edge of absorption, by our tests."], "caution": "Some of these results are doubtful; see the notes after them.", "structure": {"origin_choice": 2, "cell": {"a": 8.378}, "sites": [["Mg", "16c", 0, 0, 0], ["Ti", "8b", 0.375, 0.375, 0.375], ["O", "32e", 0.2482, 0.2482, 0.2482]], "relaxed_in": "r²SCAN", "starting_structure": "a calculated one from the Open Quantum Materials Database"}, "values": {"net_doping_per_cm3": [1e+18, 1e+19, 1e+20, 1e+21], "seebeck_coefficient_microvolt_per_K": {"300 K": [814, 616, 418, 224], "600 K": [889, 690, 492, 295], "900 K": [928, 730, 532, 334]}, "seebeck_coefficient_with_scattering_by_density_of_states_microvolt_per_K": {"300 K": [750, 551, 354, 164], "600 K": [846, 648, 450, 255], "900 K": [907, 709, 511, 315]}, "conductivity_over_relaxation_time_1e18_per_ohm_m_s": {"300 K": [0.0095, 0.094, 0.94, 8.9], "600 K": [0.006, 0.06, 0.6, 5.8], "900 K": [0.0045, 0.045, 0.45, 4.4]}, "fermi_level_below_the_valence_band_top_eV": {"300 K": [-0.18, -0.12, -0.06, 0.0], "600 K": [-0.43, -0.31, -0.19, -0.07], "900 K": [-0.7, -0.52, -0.34, -0.16]}, "conductivity_mass_in_electron_masses": {"300 K": [3.0, 3.0, 3.0, 3.1], "600 K": [4.7, 4.7, 4.7, 4.9], "900 K": [6.3, 6.3, 6.3, 6.4]}, "seebeck_mass_in_electron_masses": {"300 K": [12, 12, 12, 12], "600 K": [11, 11, 11, 11], "900 K": [9.7, 9.7, 9.7, 9.6]}, "highest_power_factor_over_relaxation_time_1e10_W_per_m_K2_s": {"300 K": 45, "600 K": 50, "900 K": 49}, "doping_at_that_power_factor_per_cm3": {"300 K": 1e+21, "600 K": 1e+21, "900 K": 1e+21}, "seebeck_coefficient_at_that_power_factor_microvolt_per_K": {"300 K": 224, "600 K": 295, "900 K": 334}, "gap_of_these_bands_eV": 5.0}, "ground_state": {"method": "r²SCAN", "program": "dft", "energy_above_hull_meV_per_atom": 0, "magnetic_order": "none"}, "notes_on_the_results": {"notes": ["The bands have a gap of 5.00 eV, against a gap of 5.00 eV without spin–orbit coupling.", "Within 0.3 eV of their top, the valence bands have maxima at X (3 valleys, shared by 2 bands), at Γ (one valley, shared by 2 bands), at Γ (one valley, 0.02 eV lower), at L (4 valleys, 0.10 eV lower) and further off at other points. Valleys with a barrier of under 15 meV between them count as one.", "The highest power factor is sought among the dopings of 10¹⁷ to 10²¹ per cm³ that give the coefficient the carriers' own sign, and leave the Fermi level within 0.5 eV of the gap. At 300, 600 and 900 K it is still rising at one of those limits."]}, "run_times": {"this_property": ["r²SCAN+SOC single point with band energies, 2 runs (14 atoms, 4×4×4 k-mesh): 6 s (bands at 20 k-points) and 14 s (bands at 67 k-points) on 16 vCPUs (AMD EPYC).", "BoltzTraP2, band interpolation and Boltzmann transport (14 atoms, 19 bands, 63 irreducible k-points): 11 s on 4 vCPUs (AMD EPYC).", "BoltzTraP2, band interpolation and search for valleys (14 atoms, 19 bands, 63 irreducible k-points): 4 s on 4 vCPUs (AMD EPYC).", "Together these used 6.3 vCPU-minutes."]}}